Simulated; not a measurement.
{"formula": "BaTeF6", "space_group": "Fdd2", "property": "elastic stiffness", "method": {"name": "r²SCAN, from the stresses under strains of about 1% with the atoms relaxed, at 0 K", "program": "dft", "known_error": "In our tests of r²SCAN on semiconductors and insulators without moments, the bulk modulus was typically 6% from the measured one (167 crystals), and the shear modulus 4%, mostly too high (57)."}, "notes": ["The constants are the independent ones, in Voigt's notation, with x along a and y in the plane of a and b.", "The first three moduli are a polycrystal's, as Hill's means of Reuss's and Voigt's bounds, and they give the sound speeds and the Debye temperature. The hydrostatic bulk modulus is a single crystal's, in the limit of zero pressure. The minimum conductivity is Cahill's estimate of what vibrations alone would carry in the same solid fully disordered, at high temperature, and isn't the crystal's.", "An elastically stable crystal can still have unstable vibrations.", "The values leave out spin–orbit coupling.", "The remaining notes are on the crystal's structure and ground state.", "The gap of a halide in r²SCAN is typically 25 to 35% too narrow, by our tests.", "With spin–orbit coupling a gap in r²SCAN is usually too narrow, so it needn't be nearer the real one than the gap without."], "caution": "The crystal's structure or ground state is in some doubt; see the notes after the results.", "values": {"bulk_modulus_GPa": 34.6, "shear_modulus_GPa": 17.5, "young_modulus_GPa": 45.0, "poisson_ratio": 0.28, "elastically_stable": true, "elastic_constants_GPa": {"C11": 68.0, "C12": 16.8, "C13": 26.2, "C22": 78.9, "C23": 19.6, "C33": 44.7, "C44": 17.9, "C55": 20.5, "C66": 11.2}, "density_g_per_cm3": 4.88, "hydrostatic_bulk_modulus_GPa": 33.9, "bulk_modulus_bounds_GPa": [33.9, 35.2], "shear_modulus_bounds_GPa": [16.5, 18.5], "universal_anisotropy_index": 0.64, "bulk_over_shear_modulus": 1.97, "young_moduli_along_x_y_z_GPa": [52.2, 69.8, 32.3], "linear_compressibilities_along_x_y_z_per_TPa": [7.11, 7.45, 14.9], "longitudinal_sound_speed_km_per_s": 3.45, "transverse_sound_speed_km_per_s": 1.9, "mean_sound_speed_km_per_s": 2.11, "debye_temperature_K": 249, "minimum_lattice_thermal_conductivity_W_per_m_K": 0.63}, "structure": {"cell": {"a": 15.105, "b": 15.254, "c": 8.956}, "sites": [["Ba", "16b", 0.0766, 0.116, 0], ["Te", "16b", 0.1061, 0.1433, 0.5613], ["F", "16b", 0.0053, 0.1584, 0.7067], ["F", "16b", 0.0186, 0.3932, 0.7512], ["F", "16b", 0.0848, 0.2657, 0.4949], ["F", "16b", 0.0831, 0.4482, 0.4594], ["F", "16b", 0.0901, 0.4572, 0.9697], ["F", "16b", 0.1096, 0.2992, 0.9553]], "relaxed_in": "r²SCAN", "starting_structure": "a measured one from the Crystallography Open Database"}, "ground_state": {"method": "r²SCAN", "program": "dft", "energy_above_hull_meV_per_atom": 0, "magnetic_order": "none"}, "notes_on_the_results": {"notes": ["The remaining notes are on the crystal's structure and ground state.", "The ground state's band edges weren't searched for again with spin–orbit coupling, so its gap with that may be too wide."]}, "run_times": {"this_property": ["r²SCAN relaxation in a fixed cell for the elastic constants, 7 runs (32 atoms, 45 k-points): from 27 s (3 steps) to 86 s (7 steps) on 16 vCPUs (AMD EPYC), summing to 7.5 min."]}}